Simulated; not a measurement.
{"formula": "CaCo4Sn6", "space_group": "I-42m", "property": "plasma frequency and Fermi velocity", "method": {"name": "r²SCAN", "program": "The DFT code and BoltzTraP2 26.3.1", "known_error": "In our tests on 28 metals, its plasma frequencies missed the measured ones by 13% in the median and were mostly too high, most of all in the magnets Fe and FeSn, at 1.7 and 2.6 times the measured."}, "notes": ["BoltzTraP2 interpolated the bands from 102 irreducible k-points. The sums over the Fermi surface are at 300 K, without spin–orbit coupling. The plasma frequency is Drude's, unscreened. All electrons are taken to have one mean free path λ, which isn't calculated. Correlations that make electrons heavier are left out.", "The remaining notes are on the crystal's structure and ground state.", "r²SCAN puts the magnetic metals Cr, Fe and Co too low in energy beside many of their compounds, so one that has been made can seem unstable, most of all where that element is among its competing phases. r²SCAN puts grey tin, the reference for Sn, about 0.1 eV per atom too far below white tin, the metal (against the real difference in Mehl et al., arXiv:2010.07168). So a metal's formation energy can be about 0.1 eV too high for each Sn atom, as our fit to measured intermetallics also finds, with a wide scatter. That changes its energy above the hull only where elemental Sn is a competing phase."], "values": {"plasma_frequency_eV": 2.52, "rms_fermi_velocity_1e5_m_per_s": 3.3, "resistivity_times_mean_free_path_1e-16_ohm_m2": 28.3, "lowest_plasma_frequency_eV": 1.98, "highest_plasma_frequency_eV": 2.74, "resistivity_times_mean_free_path_along_best_axis_1e-16_ohm_m2": 24.4, "resistivity_times_mean_free_path_along_worst_axis_1e-16_ohm_m2": 41.7}, "structure": {"cell": {"a": 6.678, "c": 9.294}, "sites": [["Ca", "2a", 0, 0, 0], ["Co", "8i", 0.1698, 0.1698, 0.4231], ["Sn", "4c", 0, 0.5, 0], ["Sn", "8i", 0.1754, 0.1754, 0.7056]], "relaxed_in": "r²SCAN", "starting_structure": "a calculated one from the Open Quantum Materials Database"}, "ground_state": {"method": "r²SCAN", "program": "dft", "energy_above_hull_meV_per_atom": 42, "magnetic_order": "none"}, "notes_on_the_results": {"notes": ["The plasma frequency is 2.74 eV in the ab plane and 1.98 along c, with a root mean square of 2.52. On their own k-mesh, these sums have 0.42 states per eV and atom at the Fermi level.", "The resistivity times λ is 24.4 × 10⁻¹⁶ Ω m² in the ab plane and 41.7 along c, with a harmonic mean of 28.3."]}, "run_times": {"this_property": ["r²SCAN single point with band energies (11 atoms, 6×6×6 k-mesh, bands at 40 k-points): 28 s on 4 vCPUs (AMD EPYC).", "r²SCAN single point with band energies, 2 runs (11 atoms, 6×6×6 k-mesh): 16 s (bands at 102 k-points) and 35 s (bands at 320 k-points) on 16 vCPUs (AMD EPYC).", "BoltzTraP2, band interpolation and Boltzmann transport, 2 runs (11 atoms, 4 bands): 4 s (40 irreducible k-points) and 4 s (102 irreducible k-points) on 4 vCPUs (AMD EPYC).", "Together these used 16 vCPU-minutes."]}}